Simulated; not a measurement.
{"formula": "Ca2MgIr2Al", "space_group": "Ibam", "property": "plasma frequency and Fermi velocity", "method": {"name": "r²SCAN", "program": "The DFT code and BoltzTraP2 26.3.1", "known_error": "In our tests on 28 metals, its plasma frequencies missed the measured ones by 13% in the median and were mostly too high, most of all in the magnets Fe and FeSn, at 1.7 and 2.6 times the measured."}, "notes": ["BoltzTraP2 interpolated the bands from 363 irreducible k-points. The sums over the Fermi surface are at 300 K, without spin–orbit coupling. The plasma frequency is Drude's, unscreened. All electrons are taken to have one mean free path λ, which isn't calculated. Correlations that make electrons heavier are left out."], "values": {"plasma_frequency_eV": 3.09, "rms_fermi_velocity_1e5_m_per_s": 5.62, "resistivity_times_mean_free_path_1e-16_ohm_m2": 32.3, "lowest_plasma_frequency_eV": 2.36, "highest_plasma_frequency_eV": 3.46, "resistivity_times_mean_free_path_along_best_axis_1e-16_ohm_m2": 26.6, "resistivity_times_mean_free_path_along_worst_axis_1e-16_ohm_m2": 49.9}, "structure": {"cell": {"a": 5.888, "b": 14.327, "c": 5.882}, "sites": [["Ca", "8j", 0.2458, 0.175, 0], ["Mg", "4a", 0, 0, 0.25], ["Ir", "8j", 0.2253, 0.3938, 0], ["Al", "4b", 0.5, 0, 0.25]], "relaxed_in": "r²SCAN", "starting_structure": "a calculated one from the Alexandria database"}, "ground_state": {"method": "r²SCAN", "program": "dft", "energy_above_hull_meV_per_atom": 42, "magnetic_order": "none"}, "notes_on_the_results": {"notes": ["The plasma frequency is 3.46 eV along c, 3.33 along a and 2.36 along b, with a root mean square of 3.09. On their own k-mesh, these sums have 0.24 states per eV and atom at the Fermi level.", "The resistivity times λ is 26.6 × 10⁻¹⁶ Ω m² along c, 28.3 along a and 49.9 along b, with a harmonic mean of 32.3."]}, "run_times": {"this_property": ["r²SCAN single point with band energies, 5 runs (12 atoms, 200 k-points): from 11 s (bands at 59 k-points) to 22 s (bands at 320 k-points) on 16 vCPUs (AMD EPYC), summing to 86 s.", "BoltzTraP2, band interpolation and Boltzmann transport, 3 runs (12 atoms, 5 bands): from 4 s (59 irreducible k-points) to 5 s (363 irreducible k-points) on 4 vCPUs (AMD EPYC), summing to 13 s.", "Together these used 24 vCPU-minutes."]}}